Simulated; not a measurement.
{"material": "amorphous Hf₅₂Al₃₅Ti₁₃ oxide", "family": "amorphous high-κ oxides", "design": {"base": "Hf", "second": "Ti", "second_percent": 13, "third": "Al", "third_percent": 35, "fourth": null, "fourth_percent": 0, "nitrogen": 0}, "nominal_atomic_percent": {"Al": 12.39, "Hf": 18.41, "O": 64.6, "Ti": 4.6}, "method": "One cell of this glass, which learned potentials quenched from the melt and DFT then relaxed. One cell's values scatter about the glass's. Springs kept the hot anions from pairing. So fast a quench leaves more disorder than a real glass has, and the composition may really crystallise or unmix. VASP then calculated the cells in r²SCAN+rVV10 at one k-point, without spin. A cell counts as relaxed if no force is over 0.15 eV/Å. A learned potential proposes how the ions follow a strain or a field, and directions in which it slides are pinned. That can leave one cell's modulus a fifth too high. The moduli are Voigt's averages, an upper bound. Neighbours are counted within 1.32 times the cation's usual distance to its three nearest anions, and their means are over the cations. The mean bond length averages each kind of bond's median. The formation energy is from the elements' crystals and molecules, whose runs had their own cutoff and k-meshes, with no correction. The electrons' responses are plain r²SCAN's. The spectrum is of independent electrons on a finer mesh, with the empty bands raised by HSE06's shift. Tauc's line is fitted where α is 30,000 to 200,000 per cm, and no gap is given where it ends well below the cells' lowest transitions. The index is at 633 nm, from ε∞ in a finite field, with that spectrum's dispersion.", "check_against_measurements": {"summary": "Against measurements on dense films and bulk glasses of oxides and oxynitrides, this method's mean error, and its root-mean-square error in a change, were: density 1% low and 5% (45 cases); Young's modulus 18% low and 21% (29 cases); index 1% high and 3% (34 cases); dielectric constant κ 3% low and 37% (76 cases); Tauc gap 13% low and 23% (31 cases, and 1 with no value). Over amorphous materials of all sorts, they were 1% high and 2% for 50 bond lengths, and 1% high and 13% for 53 coordination numbers. No formation energy or thermal conductivity was compared.", "properties": {"density": {"bar": "met", "least_change_taken_as_resolved": "12%"}, "Young's modulus": {"bar": "missed, with an error in a change of 21% (23% among films), against a bar of 11% and 64% for predicting no change", "least_change_taken_as_resolved": "26%"}, "refractive index": {"bar": "missed, with an error in a change of 4.1% among films, against a bar of 3.5% and 19% for predicting no change", "least_change_taken_as_resolved": "7%"}, "dielectric constant κ": {"bar": "missed, with an error in a change of 37% (45% among films), against a bar of 15% and 90% for predicting no change", "least_change_taken_as_resolved": "57%"}, "Tauc gap": {"bar": "missed, with an error in a change of 23%, against a bar of 9% and 39% for predicting no change", "least_change_taken_as_resolved": "26%"}, "mean bond length": {"bar": "missed, with an error in a change of 2.7% among films, against a bar of 2% and 22% for predicting no change", "least_change_taken_as_resolved": "4%"}, "mean coordination number": {"bar": "missed, with an error in a change of 13% (15% among films), against a bar of 10% and 69% for predicting no change", "least_change_taken_as_resolved": "17%"}}}, "atoms_in_the_cell": {"Al": 12, "Hf": 18, "O": 62, "Ti": 4}, "density_g_per_cm3": 7.255, "youngs_modulus_gpa": 165.856, "mean_coordination": 5.765, "mean_bond_length_angstrom": 2.008, "formation_energy_ev_per_atom": -3.519, "static_dielectric_constant": 18.582, "refractive_index": 2.041, "tauc_gap_ev": 3.895, "bulk_modulus_gpa": 133.501, "shear_modulus_gpa": 64.139, "electronic_dielectric_constant": 4.045, "hse06_gap_between_levels_at_gamma_ev": 4.316, "failures": [], "structure_from_the_learned_potential": {"cubic_cell_side_angstrom": 10.322, "positions_angstrom": {"Al": [[8.074, 5.508, 2.366], [0.236, 6.053, 9.006], [0.52, 4.33, 1.191], [3.065, 4.131, 3.294], [5.693, 3.544, 2.644], [0.654, 1.158, 0.495], [10.099, 2.699, 8.743], [4.727, 8.138, 6.948], [9.424, 4.828, 6.767], [6.902, 4.195, 5.315], [7.409, 9.102, 7.792], [4.377, 5.756, 5.257]], "Hf": [[8.323, 2.35, 2.549], [3.679, 2.056, 0.334], [5.236, 6.533, 1.993], [7.631, 8.101, 0.162], [4.844, 3.444, 7.882], [3.191, 5.953, 9.482], [0.219, 9.321, 5.659], [7.612, 4.343, 10.035], [2.46, 0.524, 7.399], [2.841, 8.513, 4.059], [2.092, 4.161, 6.356], [6.667, 1.179, 5.54], [1.849, 1.222, 3.653], [5.378, 10.16, 2.76], [4.268, 9.2, 9.67], [7.518, 7.293, 5.123], [9.141, 9.541, 2.667], [7.078, 1.119, 9.533]], "O": [[4.592, 8.147, 3.034], [2.716, 7.914, 10.24], [3.326, 10.301, 3.106], [3.994, 7.496, 5.502], [0.598, 9.918, 3.617], [3.745, 5.746, 1.035], [1.103, 7.605, 5.035], [7.155, 0.625, 7.369], [7.77, 7.597, 8.674], [1.225, 9.243, 7.514], [4.747, 4.87, 3.618], [6.164, 5.738, 5.594], [4.8, 0.373, 0.854], [4.052, 3.072, 2.076], [8.806, 6.347, 6.161], [0.509, 1.128, 5.826], [7.392, 4.045, 3.598], [8.573, 9.968, 9.727], [7.15, 2.437, 0.821], [5.577, 10.148, 4.761], [2.934, 0.54, 9.442], [4.381, 7.276, 8.463], [1.503, 4.634, 2.602], [1.984, 1.63, 1.588], [1.715, 7.492, 2.585], [3.536, 3.842, 9.477], [9.265, 4.958, 8.606], [0.062, 7.737, 9.377], [7.029, 6.771, 3.166], [3.002, 2.464, 7.163], [8.37, 2.589, 8.974], [0.297, 3.301, 7.182], [3.932, 4.943, 6.815], [1.613, 5.597, 7.977], [0.861, 9.681, 0.474], [7.227, 9.684, 2.044], [8.088, 6.152, 0.6], [5.778, 2.949, 5.974], [8.4, 1.418, 4.528], [0.437, 1.029, 8.892], [6.346, 4.756, 1.464], [9.53, 6.058, 3.291], [0.57, 3.015, 10.311], [5.626, 7.835, 0.575], [8.745, 8.85, 4.556], [9.429, 8.087, 1.47], [1.021, 5.768, 0.245], [2.419, 10.042, 5.408], [9.131, 9.3, 7.186], [0.006, 2.56, 3.567], [2.659, 5.405, 4.685], [0.322, 4.658, 5.319], [9.083, 4.077, 1.585], [9.504, 1.016, 1.617], [4.098, 9.67, 7.582], [2.601, 2.877, 4.538], [6.436, 8.334, 6.501], [6.222, 4.583, 8.718], [5.259, 1.925, 9.136], [6.218, 1.857, 3.182], [6.233, 9.54, 9.202], [8.336, 3.581, 6.105]], "Ti": [[0.824, 6.032, 3.922], [10.158, 9.469, 8.778], [1.067, 7.931, 0.852], [9.837, 2.552, 5.288]]}}, "structure_relaxed_by_dft": {"cubic_cell_side_angstrom": 10.261, "positions_angstrom": {"Al": [[8.505, 6.135, 1.996], [0.329, 6.052, 8.854], [0.73, 4.275, 1.054], [3.109, 4.068, 3.319], [5.801, 3.138, 2.468], [0.937, 1.0, 0.465], [10.022, 2.481, 8.8], [4.556, 8.024, 7.099], [9.162, 5.291, 6.578], [6.815, 4.233, 5.16], [7.018, 9.491, 7.553], [4.364, 5.691, 5.269]], "Hf": [[8.773, 2.786, 2.67], [3.689, 2.152, 0.345], [5.271, 6.241, 1.996], [7.424, 8.209, 0.097], [5.023, 2.996, 7.653], [3.302, 5.762, 9.322], [10.185, 9.263, 5.437], [7.387, 4.324, 9.845], [2.138, 0.422, 7.405], [2.806, 8.31, 4.172], [2.146, 4.035, 6.437], [6.523, 1.123, 5.091], [2.029, 1.137, 3.749], [5.324, 9.655, 2.619], [4.161, 9.219, 9.755], [7.205, 7.581, 4.895], [9.305, 9.6, 2.27], [7.062, 1.013, 0.003]], "O": [[4.567, 7.732, 3.281], [2.663, 7.946, 10.18], [3.35, 9.957, 3.066], [3.796, 7.341, 5.721], [0.556, 10.008, 3.602], [3.711, 5.778, 0.945], [1.008, 7.564, 4.968], [6.268, 0.839, 7.06], [8.026, 8.139, 8.454], [0.843, 9.056, 7.292], [4.696, 4.941, 3.566], [6.169, 5.832, 5.419], [4.852, 0.449, 0.861], [4.042, 3.098, 2.057], [8.706, 6.865, 5.982], [0.551, 1.037, 5.849], [7.16, 3.767, 3.511], [8.655, 9.935, 9.982], [7.123, 2.282, 1.511], [6.292, 9.49, 4.395], [2.719, 0.595, 9.599], [4.557, 7.189, 8.642], [1.572, 4.546, 2.554], [2.073, 1.583, 1.735], [1.681, 7.31, 2.603], [3.611, 3.755, 9.304], [9.186, 5.144, 8.38], [0.113, 7.712, 9.335], [7.105, 6.766, 2.933], [3.072, 2.229, 7.178], [8.322, 2.486, 9.314], [0.382, 3.048, 7.269], [4.031, 4.711, 6.787], [1.736, 5.578, 7.897], [0.774, 9.528, 0.999], [7.271, 9.785, 1.681], [7.633, 6.225, 0.337], [5.745, 2.97, 5.714], [8.385, 1.591, 4.532], [0.356, 0.781, 8.86], [6.101, 4.481, 1.176], [9.499, 5.743, 3.392], [0.824, 2.901, 10.185], [5.448, 8.103, 0.902], [8.723, 8.781, 4.078], [9.248, 7.725, 1.457], [1.124, 5.716, 0.141], [2.525, 9.966, 5.403], [8.672, 9.827, 6.83], [0.194, 2.715, 3.837], [2.628, 5.318, 4.726], [0.358, 4.796, 5.583], [9.18, 4.357, 1.329], [9.6, 1.296, 1.591], [3.776, 9.481, 7.742], [2.718, 2.833, 4.599], [6.186, 8.298, 6.588], [6.279, 4.44, 8.295], [5.528, 2.129, 9.462], [5.551, 1.454, 3.367], [6.197, 9.603, 9.207], [8.309, 3.859, 5.999]], "Ti": [[0.869, 5.926, 3.989], [9.638, 9.211, 8.481], [1.147, 7.745, 0.864], [9.796, 2.57, 5.517]]}}, "run_times": ["melt and quench on the learned potential PET-MAD-S 1.6 (with VASP's single points, to correct its pressure), 6 runs (96 to 99 atoms): 5,715 to 6,607 s each on 4 vCPUs (AMD EPYC, Intel Xeon).", "r²SCAN+rVV10 relaxation in VASP, 6 runs (96 to 99 atoms): 305 to 5,343 s each on 16 vCPUs (AMD EPYC, Intel Xeon).", "r²SCAN response to a field in VASP, 4 runs (96 to 99 atoms): 705 to 1,141 s each on 16 vCPUs (AMD EPYC, Intel Xeon).", "r²SCAN+rVV10 force constants in VASP, 4 runs (96 to 99 atoms): 689 to 1,286 s each on 16 vCPUs (AMD EPYC, Intel Xeon).", "r²SCAN+rVV10 elastic constants in VASP, 6 runs (96 to 99 atoms): 927 to 1,545 s each on 16 vCPUs (AMD EPYC, Intel Xeon).", "HSE06 levels in VASP, 4 runs (96 to 99 atoms): 115 to 273 s each on 16 vCPUs (AMD EPYC, Intel Xeon).", "r²SCAN optical spectrum in VASP, 4 runs (96 to 99 atoms): 536 to 832 s each on 16 vCPUs (AMD EPYC, Intel Xeon)."]}